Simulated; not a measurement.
{"formula": "MgAl2VO6", "space_group": "P1", "property": "band gap", "method": {"name": "HSE06, without phonons or spin–orbit coupling", "program": "dft", "known_error": "In our tests on seven magnetic oxides of Ti or V, HSE06's gap was 0.9 to 2.2 eV wider than the measured one."}, "notes": ["The least direct gap is taken within one spin.", "HSE06's band edges were sought on its k-mesh, at points where the ground state's bands lie at or near their edges, and where its own levels pointed to a narrower gap. So a place that symmetry doesn't fix is usually taken from those bands, and is only rough.", "Excitations within a partly filled d shell can absorb light far below this gap.", "Coordinates of k are in the reciprocal axes of the conventional cell.", "The remaining notes are on the crystal's structure and ground state.", "r²SCAN+U can choose the wrong magnetic order, or give one to a crystal that really has none.", "A U can give moments to a compound with one d electron that really has none, as it does the metal SrVO₃, and VO₂, whose ions really pair."], "structure": {"cell": {"a": 4.846, "b": 4.913, "c": 5.226, "alpha": 62.06, "beta": 89.72, "gamma": 60.77}, "sites": [["Mg", "1a", 0, 0, 0], ["Al", "1a", 0.2964, 0.4177, 0.8691], ["Al", "1a", 0.7873, 0.4323, 0.3655], ["V", "1a", 0.4945, 0.0099, 0.4767], ["O", "1a", 0.0834, 0.5019, 0.1658], ["O", "1a", 0.2113, 0.9071, 0.6589], ["O", "1a", 0.4263, 0.9114, 0.1669], ["O", "1a", 0.5815, 0.2409, 0.6605], ["O", "1a", 0.6723, 0.2536, 0.1719], ["O", "1a", 0.9081, 0.5393, 0.6516]], "relaxed_in": "r²SCAN+U (U = 1 eV on V)", "starting_structure": "a calculated one from the Alexandria database"}, "values": {"band_gap_eV": 3.09, "gap_type": "indirect", "valence_top_at": "near k = (0.07, −0.14, 0.32)", "conduction_bottom_at": "zone-boundary point k = (0.5, 0, −0.5)", "least_direct_gap_eV": 3.15, "least_direct_gap_at": "zone-boundary point k = (0.5, 0, 0)", "sizes_of_the_largest_moments_within_atomic_spheres_μB": {"V": 0.77}}, "ground_state": {"method": "r²SCAN+U", "program": "dft", "energy_above_hull_meV_per_atom": 57, "band_gap_eV": 1.4, "magnetic_order": "ferromagnetic"}, "notes_on_the_results": {"notes": ["Both edges belong to the majority spin."]}, "run_times": {"this_property": ["HSE06 single point with band energies (10 atoms, 100 k-points, bands at 10 k-points, spin-polarised): 36 s on 16 vCPUs (AMD EPYC)."]}}